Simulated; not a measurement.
{"formula": "TlIn2PuI6", "space_group": "R3", "property": "electric field gradients and quadrupole couplings", "method": {"name": "r²SCAN+U (U = 1 eV on Pu)", "program": "dft", "known_error": "In our tests on 74 crystals, none a known magnet or with a U, 83 quadrupole couplings lay typically 10% from the measured ones, but small ones can be far off, and in four salts with nearly degenerate d orbitals Fe's Mössbauer splittings were mostly 1.6 to 3 times too large."}, "notes": ["The gradients are for atoms at rest. Vzz is the tensor's principal value of largest size. A coupling is the size of eQVzz/h, for the isotope's tabulated quadrupole moment Q (Stone, IAEA, INDC(NDS)-0833, 2021). A site's number counts its element's sites in the structure's order.", "Spin–orbit coupling is left out, which can move the gradients at and beside Tl, In, Pu and I. In our tests it moved some heavy elements' by next to nothing, and Bi's in Bi₂Se₃ by over half.", "We haven't compared a gradient at Tl with measurement, so the known error doesn't cover it.", "The remaining notes are on the crystal's structure and ground state.", "r²SCAN+U can choose the wrong magnetic order, or give one to a crystal that really has none."], "caution": "Some of these results are doubtful; see the notes after them.", "structure": {"cell": {"a": 8.63, "c": 22.21}, "sites": [["Tl", "3a", 0, 0, 0], ["In", "3a", 0, 0, 0.1954], ["In", "3a", 0, 0, 0.707], ["Pu", "3a", 0, 0, 0.5092], ["I", "9b", 0.0025, 0.7175, 0.5976], ["I", "9b", 0.0564, 0.3448, 0.0999]], "relaxed_in": "r²SCAN+U (U = 1 eV on Pu)", "starting_structure": "a calculated one from the Alexandria database"}, "values": {"sites": {"Tl": {"Vzz_1e21_V_per_m2": 2.7, "asymmetry": 0.25}, "In1": {"Vzz_1e21_V_per_m2": 0.63, "asymmetry": 0.05, "isotope": "115In", "quadrupole_coupling_size_MHz": 11.8, "highest_NQR_line_MHz": 1.97}, "In2": {"Vzz_1e21_V_per_m2": -0.53, "asymmetry": 0.19, "isotope": "115In", "quadrupole_coupling_size_MHz": 9.8, "highest_NQR_line_MHz": 1.63}, "Pu": {"Vzz_1e21_V_per_m2": null}, "I1": {"Vzz_1e21_V_per_m2": -12.3, "asymmetry": 0.49, "isotope": "127I", "quadrupole_coupling_size_MHz": 205, "highest_NQR_line_MHz": 59.0}, "I2": {"Vzz_1e21_V_per_m2": 12.9, "asymmetry": 0.9, "isotope": "127I", "quadrupole_coupling_size_MHz": 215, "highest_NQR_line_MHz": 57.9}}}, "ground_state": {"method": "r²SCAN+U", "program": "dft", "energy_above_hull_meV_per_atom": 28, "magnetic_order": "ferromagnetic", "kind_of_order_is_decided_in_this_method": false}, "notes_on_the_results": {"notes": ["In 10²¹ V/m², Vzz comes out as +5.66 (asymmetry 0.48) at Pu. That isn't given as a value, since the f shell may be partly filled, and this calculation can't be relied on for which of its orbitals are filled.", "By Löwdin's projections, I1's p orbital along the axis of Vzz holds 1.82 electrons, and the two across it 1.71 each on average; I2's p orbital along the axis of Vzz holds 1.68 electrons, and the two across it 1.79 each on average. These counts move charge from anions to cations, so they compare only between sites with like neighbours, and to about 0.03 electron. In our tests an imbalance of under 0.2 electron followed the gradient poorly.", "The gradients are those of the magnetic state, whose order, uneven filling of the orbitals or slight distortion can give a site a gradient or an asymmetry that the structure's symmetry forbids. Where it makes a site's atoms differ, the largest is given. Vzz runs from −12.3 to −11.2 at I1 and from −10.7 to +12.9 at I2. An NQR line leaves out the hyperfine field of that order, which would split it.", "Where the asymmetry is near 1, Vzz's sign and axis say little.", "The remaining notes are on the crystal's structure and ground state.", "The ground state's moments on plutonium are the spins alone, without the orbital moments that spin–orbit coupling brings. The real moments on plutonium, and their order, may be quite different, or they may vanish.", "The magnetic order is undecided, since the lowest states are too close to rank with confidence. The spins lie 8.6 Å or more apart and hardly couple, so they would be paramagnetic at all but the lowest temperatures.", "An order of the f orbitals shifts atoms by up to 0.03 Å, which is averaged out in the structure that is given.", "The electrons with a U may settle in several states, and this is the lowest that a search found in this cell."]}, "run_times": {"this_property": ["r²SCAN+U single point with electric field gradients (10 atoms, 120 k-points, spin-polarised): 3.1 min on 16 vCPUs (Intel Xeon).", "r²SCAN+U single point (10 atoms, 120 k-points, spin-polarised): 3.8 min on 16 vCPUs (Intel Xeon).", "Together these used 1.8 vCPU-hours."]}}